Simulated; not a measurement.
{"formula": "Hf3Ge2", "space_group": "P4/mbm", "property": "relaxed structure and ground state", "method": {"name": "optB86b-vdW", "program": "VASP 6.6.1", "in_general": "The crystal is relaxed with density functional theory in VASP, a plane-wave PAW code, using optB86b-vdW, a nonlocal van der Waals functional, with spin. DFT starts from a learned potential's guess (PET-MAD or PET-OMat) where that lies near the starting structure, and from the starting structure too where the guess goes far. A few collinear magnetic orders are tried wherever a moment survives, and the relaxation keeps the starting symmetry unless such an order lowers it. All this is at 0 K, for perfectly ordered crystals, without zero-point energy, spin–orbit coupling or a Hubbard U. VASP gives the energies, forces and stresses, and our own optimiser moves the atoms and the cell, with the stress corrected for the finite cutoff."}, "values": {"volume_Å3_per_atom": 18.57, "density_g_per_cm3": 12.18, "formation_energy_eV_per_atom": -0.725, "band_gap_eV": 0.0, "magnetic_order": "none"}, "structure": {"cell": {"a": 7.108, "c": 3.674}, "sites": [["Hf", "2a", 0, 0, 0], ["Hf", "4h", 0.1699, 0.6699, 0.5], ["Ge", "4g", 0.3688, 0.8688, 0]], "relaxed_in": "optB86b-vdW", "starting_structure": "a calculated one from the Materials Project", "before_relaxation": {"space_group": "P4/mbm", "cell": {"a": 7.1, "c": 3.701}, "sites": [["Hf", "2a", 0, 0, 0], ["Hf", "4h", 0.17, 0.67, 0.5], ["Ge", "4g", 0.3695, 0.8695, 0]]}}, "notes_on_the_results": {"notes": ["Relaxed Hf₃Ge₂: space group P4/mbm, 10 atoms in the primitive cell, 18.57 Å³ per atom, 12.18 g/cm³", "Neighbours: Hf1 has 4 Ge at 2.78 Å and 10 Hf (8 at 3.22 and 2 at 3.67 Å). Hf2 has 6 Ge (2 at 2.72 and 4 at 2.83 Å) and 5 Hf (4 at 3.22 and 1 at 3.42 Å). Ge has 1 Ge at 2.64 Å and 8 Hf (2 at 2.72, 2 at 2.78 and 4 at 2.83 Å).", "Formation energy: −0.725 eV per atom, from hcp Hf (space group P6_3/mmc) and Ge (space group Fd-3m).", "Magnetism: no moments. No lower state came from starting with parallel spins.", "Band gap (optB86b-vdW): none, so it is a metal. The density of states at the Fermi level, averaged over about 0.1 eV, is 0.70 per eV per atom."]}, "run_times": {"this_calculation": ["VASP, optB86b-vdW single point, 4 runs (10 atoms): from 45 s (160 k-points, light settings) to 11 min (160 k-points, spin-polarised, light settings) on 16 vCPUs, summing to 14 min.", "The learned potential PET-OMat, finite-difference Hessian to precondition DFT's relaxation (10 atoms): 11 s on 4 vCPUs (AMD EPYC).", "VASP, optB86b-vdW relaxation (10 atoms, 108 k-points, 3 steps): 3.5 min on 16 vCPUs (Intel Xeon).", "VASP, optB86b-vdW single point with band energies (10 atoms, 224 k-points, bands at 74 k-points): 3.0 min on 16 vCPUs (Intel Xeon).", "Together these used 5.5 vCPU-hours."]}}